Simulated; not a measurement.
{"formula": "C22H38N2O6S2", "space_group": "P-1", "property": "refractive index and optical absorption", "method": {"name": "r²SCAN+rVV10 by independent particles, moved to HSE06's gap, without excitons, local fields, phonons or spin–orbit coupling", "program": "dft", "known_error": "In our tests on three crystals of molecules or rare-gas atoms the refractive index was 6 to 9% too high, partly because their relaxed cells are denser than the measured ones."}, "notes": ["Local fields, which are strong in a molecule or a molecular ion, would lower the index most along its bonds, and can halve the birefringence, though they hardly changed a carbonate's.", "The onsets rest on HSE06's gap, which is too narrow in such crystals, and leave out excitons, which lower a real edge and so take back much of that error, or reverse it. In our two tests, that gap lay 0.3 and 0.4 eV above the measured edge of absorption.", "Coordinates of k are in the reciprocal axes of the conventional cell.", "The remaining notes are on the crystal's structure and ground state.", "In a crystal of molecules, the gap in r²SCAN+rVV10 was typically 35 to 45% narrower than by G₀W₀ in our tests."], "caution": "Some of these results are doubtful; see the notes after them.", "structure": {"cell": {"a": 7.806, "b": 8.777, "c": 9.349, "alpha": 73.85, "beta": 87.59, "gamma": 74.75}, "sites": [["C", "2i", 0.0379, 0.2144, 0.2643], ["C", "2i", 0.0866, 0.9652, 0.5354], ["C", "2i", 0.1049, 0.8403, 0.6734], ["C", "2i", 0.1231, 0.8597, 0.1526], ["C", "2i", 0.1558, 0.5623, 0.2841], ["C", "2i", 0.207, 0.1458, 0.335], ["C", "2i", 0.2311, 0.0234, 0.4666], ["C", "2i", 0.2401, 0.7048, 0.2551], ["C", "2i", 0.3232, 0.2466, 0.9269], ["C", "2i", 0.3671, 0.3053, 0.6508], ["C", "2i", 0.4565, 0.2406, 0.8045], ["H", "2i", 0.0192, 0.3082, 0.1584], ["H", "2i", -0.0021, 0.897, 0.2058], ["H", "2i", 0.0284, 0.5934, 0.336], ["H", "2i", 0.0944, 0.8366, 0.0485], ["H", "2i", 0.1314, 0.539, 0.1788], ["H", "2i", 0.1841, 0.962, 0.1268], ["H", "2i", 0.2354, 0.1711, 0.9182], ["H", "2i", 0.2396, 0.4502, 0.3568], ["H", "2i", 0.2441, 0.3726, 0.9149], ["H", "2i", 0.2693, 0.7257, 0.3604], ["H", "2i", 0.2851, 0.4313, 0.6345], ["H", "2i", 0.3198, 0.1886, 0.2854], ["H", "2i", 0.2823, 0.2274, 0.6414], ["H", "2i", 0.3621, 0.9703, 0.5192], ["H", "2i", 0.39, 0.1978, 0.0366], ["H", "2i", 0.3902, 0.6664, 0.0751], ["H", "2i", 0.4617, 0.3036, 0.5616], ["H", "2i", 0.4781, 0.5355, 0.2346], ["H", "2i", 0.463, 0.8855, 0.1792], ["O", "2i", 0.2856, 0.642, 0.9119], ["O", "2i", 0.3588, 0.9022, 0.7984], ["O", "2i", 0.4372, 0.6803, 0.6777], ["N", "2i", 0.4169, 0.6588, 0.1849], ["S", "2i", 0.3127, 0.761, 0.7735]], "relaxed_in": "r²SCAN+rVV10", "starting_structure": "a measured one from the Crystallography Open Database"}, "values": {"refractive_index_at_long_wavelengths": 1.68, "electronic_permittivity": 2.82, "refractive_index_at_589_nm": 1.71, "refractive_index_at_589_nm_by_polarisation": {"at 33° from b": 1.57, "at 34° from a": 1.76, "at 56° from a": 1.81}, "birefringence_at_long_wavelengths": 0.196, "birefringence_at_589_nm": 0.233, "abbe_number": 24, "onset_of_direct_absorption_at_1_per_μm_eV": 4.1, "onset_above_band_gap_eV": 0.05, "onset_of_direct_absorption_at_10_per_μm_eV": 4.1, "direct_absorption_at_589_nm_per_μm": 0, "efficiency_of_an_ideal_solar_cell_0.5_μm_thick_by_direct_absorption_percent": 0.0}, "ground_state": {"method": "r²SCAN+rVV10", "program": "dft", "energy_above_hull_meV_per_atom": 108, "magnetic_order": "none"}, "notes_on_the_results": {"notes": ["Every transition is moved up by 0.70 eV, which makes the least direct gap 4.10 eV, as in HSE06. The band gap in HSE06 is 4.04 eV, and without phonons nothing is absorbed between the two.", "The transition across r²SCAN+rVV10's least direct gap, at the zone-boundary point k = (0.5, 0.5, 0.5), is weak: its Kane energy 2|p|²/m is 0.84 eV, as a mean over polarisations. The first transition at that point whose mean Kane energy is 1 eV or more lies 0.79 eV higher. But absorption is strong just above that gap, so the transition across the least direct gap doesn't describe the edge.", "Some polarisation reaches 1 per μm at 4.10 eV, but from 4.29 to 4.63 eV none does, and only at 5.63 eV do they all. The first polarisation lies at 42° from a and the last at 24° from c, 80° apart. In between, the strongest absorption falls back to 0.00 per μm, at 4.33 eV.", "Up to 11 eV, the mean ε₂, smoothed by 0.1 eV, has peaks of 4.6 at 5.0 eV, 1.4 at 5.8 eV and 1.8 at 6.8 eV.", "A weaker band lies below the main absorption, and the onset at 1 per μm may be either's.", "The remaining notes are on the crystal's structure and ground state.", "Its volume ends 7% smaller than in the measured structure from which it began. The calculation leaves out thermal and zero-point expansion."]}, "run_times": {"this_property": ["HSE06 single point with band energies (70 atoms, 12 k-points, bands at 6 k-points): 27 s on 16 vCPUs (AMD EPYC).", "r²SCAN+rVV10 single point with independent-particle optics (70 atoms, 36 k-points, 246 bands, k·p interpolation between the k-points): 1.9 min on 16 vCPUs (Intel Xeon).", "r²SCAN+rVV10 single point with independent-particle optics (70 atoms, 36 k-points, 1 k-point for the optics, 94 empty bands): 20 s on 16 vCPUs (AMD EPYC).", "Together these used 43 vCPU-minutes."]}}